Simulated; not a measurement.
{"formula": "CsBr3", "space_group": "Pnma", "property": "spin–orbit splittings at the band edges", "method": {"name": "r²SCAN with spin–orbit coupling", "program": "dft", "known_error": "In our tests on 11 semiconductors with no atom heavier than tellurium, r²SCAN's split-off energies were typically 5% under the measured ones (in Carrier and Wei, arXiv:cond-mat/0403409), while its gaps are usually too narrow, and its spin splittings have had only one test against measurement (Sakano et al., arXiv:1205.3005)."}, "notes": ["The bands, and so the gap, were made self-consistent with spin–orbit coupling, with no atom moved.", "The crystal has an inversion, which with time reversal keeps every level twofold, so no band's spins are split.", "Coordinates of k are in the reciprocal axes of the conventional cell.", "The remaining notes are on the crystal's structure and ground state.", "The gap of a halide in r²SCAN+rVV10 is typically 25 to 35% too narrow, by our tests."], "values": {"r²SCAN_gap_without_the_coupling_eV": 2.44, "r²SCAN_gap_with_the_coupling_eV": 2.36, "valence_top_at": "Γ", "conduction_bottom_at": "near k = (0, 0, 0.42)", "valence_spin_splitting_meV": 0, "valence_spin_splitting_coefficient_α_eV_Å": 0, "conduction_spin_splitting_meV": 0, "conduction_spin_splitting_coefficient_α_eV_Å": 0}, "structure": {"cell": {"a": 9.818, "b": 6.451, "c": 9.57}, "sites": [["Cs", "4c", 0.1837, 0.25, 0.0406], ["Br", "4c", 0.1206, 0.25, 0.5604], ["Br", "4c", 0.3237, 0.25, 0.3778], ["Br", "4c", 0.4361, 0.25, 0.7593]], "relaxed_in": "r²SCAN+rVV10", "starting_structure": "a calculated one from the Materials Project"}, "ground_state": {"method": "r²SCAN+rVV10", "program": "dft", "energy_above_hull_meV_per_atom": 0, "magnetic_order": "none"}, "notes_on_the_results": {"notes": ["Without the coupling, neither edge is a threefold level that lies clear of the other bands, so no split-off energy is given."]}, "run_times": {"this_property": ["r²SCAN single point, 2 runs (16 atoms): 16 s (16 k-points) and 19 s (72 k-points) on 4 vCPUs (AMD EPYC).", "r²SCAN single point with band energies, 2 runs (16 atoms, 16 k-points): 8 s (bands at 27 k-points) and 10 s (bands at 55 k-points) on 16 vCPUs (AMD EPYC).", "r²SCAN single point with band energies (16 atoms, 16 k-points, bands at 14 k-points): 25 s on 4 vCPUs (AMD EPYC).", "r²SCAN+SOC single point with band energies (16 atoms, 16 k-points, with a search for the band edges over many further k-points): 19 s on 16 vCPUs (AMD EPYC).", "Together these used 14 vCPU-minutes."]}}